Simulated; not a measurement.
{"formula": "BaAs", "space_group": "P-62m", "property": "piezoelectric response", "method": {"name": "r²SCAN+rVV10, from the Berry phases and stresses of strained cells, the Born charges and the vibrations at Γ, at 0 K, with the response to a field in r²SCAN", "program": "dft", "known_error": "In our tests of r²SCAN on three crystals like wurtzite, d₃₃ was 2 to 20% from the measured one, and a soft crystal's coefficients, or those whose electrons' and atoms' parts largely cancel, can be much further off."}, "notes": ["The coefficients are the independent ones of one domain, in Voigt's notation, with x along a and y in the plane of a and b. e is for a held strain, and d for a free crystal. Both change sign in the inverted crystal."], "caution": "Some of these results are doubtful; see the notes after them.", "values": {"largest_longitudinal_e_C_per_m2": 0.08, "largest_longitudinal_d_pC_per_N": 2.6, "largest_shear_d_pC_per_N": 5.2, "size_of_hydrostatic_d_pC_per_N": 0.0, "largest_longitudinal_g_mV_m_per_N": 27.7, "largest_thickness_coupling_k2_percent": 0.1, "largest_shear_thickness_coupling_k2_percent": 0.4, "largest_clamped_film_e31f_C_per_m2": 0.11, "largest_harvesting_figure_GPa": 0.14, "e_C_per_m2": {"e11": -0.08}, "d_pC_per_N": {"d11": -2.6}, "elastic_constants_GPa": {"C11": 59.3, "C12": 30.2, "C13": 26.6, "C33": 57.4, "C44": 23.7}}, "structure": {"cell": {"a": 8.707, "c": 6.535}, "sites": [["Ba", "3f", 0.3066, 0, 0], ["Ba", "3g", 0.6424, 0, 0.5], ["As", "2e", 0, 0, 0.3108], ["As", "4h", "1/3", "2/3", 0.1951]], "relaxed_in": "r²SCAN+rVV10", "starting_structure": "a calculated one, made by putting other elements into a structure from the Materials Project or the Crystallography Open Database and relaxing it with the learned potential PET-OMat"}, "ground_state": {"method": "r²SCAN+rVV10", "program": "dft", "energy_above_hull_meV_per_atom": 1, "magnetic_order": "none"}, "notes_on_the_results": {"notes": ["The longitudinal e is largest in size along a, at −0.08 C/m². Of that, +0.01 comes from the electrons with the atoms held, and −0.09 from the atoms' shifts, to which the vibration at 140 cm⁻¹ (60% As and 40% Ba, by kinetic energy) gives −0.14.", "A plate's most nearly longitudinal thickness vibration has a coupling k² of up to 0.1%, with the plate's normal along a. Along it, the static permittivity with the cell held is 10.6, and the stiffness against stretching is 59 GPa. A shear thickness vibration's k² is up to 0.4%, with the normal along the lattice's [1 −1 0]. Its motion is along (x, y, z) = (0.50, 0.87, 0.00), with an e of 0.08 C/m² in size and a stiffness at zero field of 14.6 GPa. The static permittivity along that normal is 10.6.", "In a film that its substrate holds in the plane, the transverse coefficient e₃₁,f, which is the charge on its faces for a stretch in the plane, is up to 0.11 C/m² in size, with the film's normal along a. With that normal, e₃₁,f is +0.11 C/m² for a stretch along (x, y, z) = (0.00, 1.00, 0.00), against +0.03 for one across that. Of the +0.11, −0.01 comes from the electrons with the atoms held, and +0.12 from the atoms' shifts, to which the vibration at 140 cm⁻¹ (60% As and 40% Ba, by kinetic energy) gives +0.22. The harvesting figure e₃₁,f²/ε is up to 0.14 GPa, with the normal along a, where the film's relative permittivity is 10.6.", "In size, the largest longitudinal d is 2.6 pC/N, along a. The largest voltage coefficient g of a plate with electrodes on its faces, which is d over the free crystal's permittivity, both along its normal, is 27.7 mV m/N, along a. The largest shear coefficient of any cut is 5.2 pC/N in size, with the field along the lattice's [1 −1 0], and the shear in a plane that contains the field. The crystal isn't polar, so an equal pressure on all sides gives no polarisation.", "No total e here reaches 0.1 C/m², and two programs' values can differ by 0.02 C/m², so e and the figures that follow from it are rough.", "The remaining notes are on the crystal's structure and ground state.", "At its size, the gap in r²SCAN+rVV10 is typically 20 to 40% too narrow, by our tests, and can be under half the real one."]}, "run_times": {"this_property": ["r²SCAN+rVV10 finite-difference Γ-point phonons with their ground state (12 atoms, 150 k-points): 2.2 min on 16 vCPUs (AMD EPYC).", "r²SCAN DFPT permittivity and Born charges with their ground state (12 atoms, 150 k-points, further k-points of its own for the field's response): 77 s on 16 vCPUs (AMD EPYC).", "r²SCAN+rVV10 single point with Berry-phase polarisation, 3 runs (12 atoms, 252 k-points): 37 to 51 s each on 4 vCPUs (AMD EPYC), summing to 2.1 min.", "r²SCAN+rVV10 single point with Berry-phase polarisation, 2 runs (12 atoms, 252 k-points): 24 to 29 s each on 16 vCPUs (AMD EPYC).", "Together these used 78 vCPU-minutes."]}}